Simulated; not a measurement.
{"formula": "Ag3Ga(PO4)2", "space_group": "C2/m", "property": "Seebeck coefficient against doping and temperature", "of": {"carriers": "holes"}, "method": {"name": "Boltzmann equation at a constant relaxation time, on r²SCAN's bands with spin–orbit coupling", "program": "The DFT code and BoltzTraP2 26.3.1", "known_error": "In our only tests with gaps over 1 eV in r²SCAN, on three oxides and TiCoSb, whose gaps reach 2.2 eV, it fell short of all 14 measured coefficients, typically by a third."}, "notes": ["BoltzTraP2 interpolated the bands from 235 k-points that symmetry leaves distinct, and misses further points near the edges by about 1 meV.", "Each mass is that of one parabolic band with as many holes and the same conductivity or Seebeck coefficient.", "The values without an axis are for grains of all orientations side by side. In so low a symmetry the axes are the conductivity's principal ones, which are found anew at each doping and temperature.", "While one sign of carrier conducts, the coefficient depends on how the relaxation time changes with energy, and not on its length. The second set of values has scattering in proportion to the density of states, which in doped crystals missed measurements by more, nearly always falling short, and sometimes had the wrong sign.", "Doping only moves the Fermi level in the static crystal's bands, which is crude at 10²¹ per cm³. Phonon drag and polarons are left out, and whether the crystal can be so doped or so heated isn't calculated.", "The remaining notes are on the crystal's structure and ground state.", "r²SCAN puts Cu's and Ag's filled d levels too high, so such a compound's gap is typically 0.8 to 1.5 eV too narrow, and can close."], "caution": "Some of these results are doubtful; see the notes after them.", "structure": {"cell": {"a": 8.454, "b": 5.277, "c": 7.443, "beta": 95.47}, "sites": [["Ag", "2a", 0, 0, 0], ["Ag", "4i", 0.3493, 0, 0.8403], ["Ga", "2c", 0, 0, 0.5], ["P", "4i", 0.3351, 0, 0.3042], ["O", "4i", 0.2215, 0, 0.4496], ["O", "4i", 0.2455, 0, 0.1132], ["O", "8j", 0.055, 0.2632, 0.6851]], "relaxed_in": "r²SCAN", "starting_structure": "a calculated one, made by putting other elements into a structure from the Materials Project or the Crystallography Open Database and relaxing it with the learned potential PET-OMat"}, "values": {"net_doping_per_cm3": [1e+18, 1e+19, 1e+20, 1e+21], "seebeck_coefficient_microvolt_per_K": {"300 K": [748, 549, 352, 160], "600 K": [792, 594, 395, 194], "900 K": [806, 607, 408, 205]}, "seebeck_coefficient_with_scattering_by_density_of_states_microvolt_per_K": {"300 K": [693, 495, 298, 119], "600 K": [768, 570, 372, 176], "900 K": [794, 597, 398, 198]}, "seebeck_coefficient_by_axis_microvolt_per_K": {"best conducting": {"300 K": [747, 549, 351, 160], "600 K": [792, 593, 394, 193], "900 K": [803, 605, 406, 202]}, "second": {"300 K": [754, 556, 358, 164], "600 K": [797, 599, 400, 199], "900 K": [812, 614, 415, 213]}, "third": {"300 K": [739, 540, 343, 150], "600 K": [790, 591, 393, 193], "900 K": [810, 612, 413, 212]}}, "conductivity_over_relaxation_time_1e18_per_ohm_m_s": {"300 K": [0.0064, 0.064, 0.63, 5.6], "600 K": [0.0042, 0.042, 0.41, 3.8], "900 K": [0.003, 0.03, 0.3, 2.8]}, "conductivity_over_relaxation_time_by_axis_1e18_per_ohm_m_s": {"best conducting": {"300 K": [0.014, 0.14, 1.4, 12], "600 K": [0.009, 0.09, 0.89, 8.2], "900 K": [0.0064, 0.064, 0.64, 5.9]}, "second": {"300 K": [0.0034, 0.034, 0.33, 3.0], "600 K": [0.0023, 0.023, 0.23, 2.1], "900 K": [0.0017, 0.017, 0.17, 1.6]}, "third": {"300 K": [0.002, 0.02, 0.19, 1.7], "600 K": [0.0012, 0.012, 0.12, 1.1], "900 K": [0.00088, 0.0088, 0.087, 0.8]}}, "fermi_level_below_the_valence_band_top_eV": {"300 K": [-0.17, -0.11, -0.05, 0.02], "600 K": [-0.39, -0.27, -0.15, -0.02], "900 K": [-0.62, -0.45, -0.27, -0.08]}, "conductivity_mass_in_electron_masses": {"300 K": [4.4, 4.4, 4.5, 5.0], "600 K": [6.8, 6.8, 6.8, 7.4], "900 K": [9.4, 9.4, 9.4, 10]}, "seebeck_mass_in_electron_masses": {"300 K": [7.2, 7.2, 7.1, 6.7], "600 K": [5.1, 5.1, 5.0, 4.6], "900 K": [3.7, 3.7, 3.7, 3.4]}, "highest_power_factor_over_relaxation_time_1e10_W_per_m_K2_s": {"300 K": 15, "600 K": 14, "900 K": 12}, "doping_at_that_power_factor_per_cm3": {"300 K": 8e+20, "600 K": 1e+21, "900 K": 1e+21}, "seebeck_coefficient_at_that_power_factor_microvolt_per_K": {"300 K": 179, "600 K": 198, "900 K": 205}, "gap_of_these_bands_eV": 1.97}, "ground_state": {"method": "r²SCAN", "program": "dft", "energy_above_hull_meV_per_atom": 14, "magnetic_order": "none"}, "notes_on_the_results": {"notes": ["The bands have a gap of 1.97 eV, against a gap of 2.00 eV without spin–orbit coupling.", "Within 0.3 eV of their top, the valence bands have maxima at a point near k = (0, 0.64, 0.5) (2 valleys). Here k is in the reciprocal axes of the conventional cell. Valleys with a barrier of under 15 meV between them count as one.", "The highest power factor is sought among the dopings of 10¹⁷ to 10²¹ per cm³ that give the coefficient the carriers' own sign, and leave the Fermi level within 0.5 eV of the gap. At 900 K it is still rising at one of those limits."]}, "run_times": {"this_property": ["r²SCAN+SOC single point with band energies, 3 runs (14 atoms, 63 k-points): from 16 s (bands at 40 k-points) to 56 s (bands at 163 k-points) on 16 vCPUs (Intel Xeon), summing to 97 s.", "BoltzTraP2, band interpolation and Boltzmann transport (14 atoms, 9 bands, 235 irreducible k-points): 7 s on 4 vCPUs (Intel Xeon).", "BoltzTraP2, band interpolation and search for valleys (14 atoms, 9 bands, 235 irreducible k-points): 3 s on 4 vCPUs (Intel Xeon).", "Together these used 27 vCPU-minutes."]}}